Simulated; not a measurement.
{"formula": "CaSiTeO6", "space_group": "P312", "property": "effective masses", "method": {"name": "r²SCAN without spin–orbit coupling or phonons, as the bare bands' conductivity masses, averaged over each edge's carriers at 300 K", "program": "The DFT code and BoltzTraP2 26.3.1", "known_error": "We have no test on bands as narrow as its holes', whose masses depend strongly on the functional, and whose real carriers often hop as small polarons, while in our tests the electrons' masses of 12 semiconductors were 8% off HSE06's."}, "notes": ["A carrier's mass is the harmonic mean over directions.", "The distance to the next band is the least at one k-point, among the states within 0.1 eV of the edge.", "Coordinates of k are in the reciprocal axes of the conventional cell.", "The remaining notes are on the crystal's structure and ground state.", "The gap in r²SCAN is typically 20 to 30% too narrow, by our tests."], "values": {"electron_mass_mₑ": 0.59, "electron_masses_by_direction_mₑ": {"in the ab plane": 0.5, "along c": 0.9}, "electron_density_of_states_mass_mₑ": 0.59, "effective_density_of_conduction_states_at_300_K_per_cm3": 1.1e+19, "conduction_bottom_at": "Γ", "distance_to_the_next_conduction_band_eV": 3.84, "hole_mass_mₑ": 6.9, "hole_masses_by_direction_mₑ": {"in the ab plane": 9.3, "along c": 4.5}, "hole_density_of_states_mass_mₑ": 14, "effective_density_of_valence_states_at_300_K_per_cm3": 1.3e+21, "valence_top_at": "near k = (0.67, −0.33, 0.22)", "distance_to_the_next_valence_band_eV": 0.02}, "structure": {"cell": {"a": 4.921, "c": 5.077}, "sites": [["Ca", "1a", 0, 0, 0], ["Si", "1d", "1/3", "2/3", 0.5], ["Te", "1f", "2/3", "1/3", 0.5], ["O", "6l", 0.019, 0.3848, 0.7034]], "relaxed_in": "r²SCAN", "starting_structure": "a calculated one, made by putting other elements into a structure from the Materials Project or the Crystallography Open Database and relaxing it with the learned potential PET-OMat"}, "ground_state": {"method": "r²SCAN", "program": "dft", "energy_above_hull_meV_per_atom": 10, "magnetic_order": "none"}, "run_times": {"this_property": ["r²SCAN single point with band energies, 3 runs (9 atoms, 96 k-points): from 9 s (bands at 1 k-point) to 13 s (bands at 81 k-points) on 4 vCPUs (AMD EPYC), summing to 33 s.", "r²SCAN single point with band energies, 3 runs (9 atoms, 96 k-points): from 9 s (bands at 320 k-points) to 19 s (bands at 291 k-points) on 16 vCPUs (AMD EPYC), summing to 40 s.", "BoltzTraP2, band interpolation and Boltzmann transport (9 atoms, 4 bands, 406 irreducible k-points): 8 s on 4 vCPUs (AMD EPYC).", "Together these used 13 vCPU-minutes."]}}